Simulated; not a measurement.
{"formula": "LaAgMo2O8", "space_group": "P-3m1", "property": "electric field gradients and quadrupole couplings", "method": {"name": "r²SCAN", "program": "dft", "known_error": "In our tests on 74 crystals, 83 quadrupole couplings of various elements lay typically 10% from the measured ones, and within 25% four times in five, though small ones can be far off."}, "notes": ["The gradients are for atoms at rest. Vzz is the tensor's principal value of largest size. A coupling is the size of eQVzz/h, for the isotope's tabulated quadrupole moment Q (Stone, IAEA, INDC(NDS)-0833, 2021). A site's number counts its element's sites in the structure's order.", "The remaining notes are on the crystal's structure and ground state.", "r²SCAN puts Cu's and Ag's filled d levels too high, so such a compound's gap is typically 0.8 to 1.5 eV too narrow, and can close."], "caution": "The crystal's structure or ground state is in some doubt; see the notes after the results.", "values": {"sites": {"Ag": {"Vzz_1e21_V_per_m2": -1.87, "asymmetry": 0.0}, "La": {"Vzz_1e21_V_per_m2": -14.5, "asymmetry": 0.0, "Vzz_axis": "along c", "isotope": "139La", "quadrupole_coupling_size_MHz": 72.0, "highest_NQR_line_MHz": 15.4}, "Mo": {"Vzz_1e21_V_per_m2": 1.63, "asymmetry": 0.0, "isotope": "95Mo", "quadrupole_coupling_size_MHz": 0.869, "highest_NQR_line_MHz": 0.261}, "O1": {"Vzz_1e21_V_per_m2": 0.22, "asymmetry": 0.0, "isotope": "17O", "quadrupole_coupling_size_MHz": 0.136, "highest_NQR_line_MHz": 0.041}, "O2": {"Vzz_1e21_V_per_m2": 2.23, "asymmetry": 0.47, "isotope": "17O", "quadrupole_coupling_size_MHz": 1.38, "highest_NQR_line_MHz": 0.398}}}, "structure": {"cell": {"a": 6.081, "c": 6.718}, "sites": [["Ag", "1a", 0, 0, 0], ["La", "1b", 0, 0, 0.5], ["Mo", "2d", "1/3", "2/3", 0.179], ["O", "2d", "1/3", "2/3", 0.9245], ["O", "6i", 0.1724, 0.8276, 0.2655]], "relaxed_in": "r²SCAN", "starting_structure": "a calculated one from the Alexandria database"}, "ground_state": {"method": "r²SCAN", "program": "dft", "energy_above_hull_meV_per_atom": 100, "magnetic_order": "none"}, "notes_on_the_results": {"notes": ["The remaining notes are on the crystal's structure and ground state.", "The crystal lies 100 meV per atom above another structure of this formula, one from Alexandria in space group I-4."]}, "run_times": {"this_property": ["r²SCAN single point with electric field gradients (12 atoms, 180 k-points): 12 s on 4 vCPUs (AMD EPYC)."]}}